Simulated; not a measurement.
{"formula": "Bi2(SO4)3", "space_group": "C2/c", "property": "electric field gradients and quadrupole couplings", "method": {"name": "r²SCAN", "program": "dft", "known_error": "In our tests on 74 crystals, 83 quadrupole couplings of various elements lay typically 10% from the measured ones, and within 25% four times in five, though small ones can be far off."}, "notes": ["The gradients are for atoms at rest. Vzz is the tensor's principal value of largest size. A coupling is the size of eQVzz/h, for the isotope's tabulated quadrupole moment Q (Stone, IAEA, INDC(NDS)-0833, 2021, and for Bi arXiv:2503.19488). A site's number counts its element's sites in the structure's order. The gradients are calculated with harder PAW data than usual, which can change the gradients at elements other than Bi by about a tenth.", "Spin–orbit coupling is left out, which can move the gradients at and beside Bi. In our tests it moved some heavy elements' by next to nothing, and Bi's in Bi₂Se₃ by over half.", "The remaining notes are on the crystal's structure and ground state.", "With spin–orbit coupling a gap in r²SCAN is usually too narrow, so it needn't be nearer the real one than the gap without."], "caution": "The crystal's structure or ground state is in some doubt; see the notes after the results.", "values": {"sites": {"Bi": {"Vzz_1e21_V_per_m2": 4.83, "asymmetry": 0.78, "Vzz_axis": "at 50° to its shortest bond (to O)", "isotope": "209Bi", "quadrupole_coupling_size_MHz": 49.2, "highest_NQR_line_MHz": 7.79}, "S1": {"Vzz_1e21_V_per_m2": -1.89, "asymmetry": 0.06, "isotope": "33S", "quadrupole_coupling_size_MHz": 3.17, "highest_NQR_line_MHz": 1.59}, "S2": {"Vzz_1e21_V_per_m2": -1.89, "asymmetry": 0.65, "isotope": "33S", "quadrupole_coupling_size_MHz": 3.17, "highest_NQR_line_MHz": 1.69}, "O1": {"Vzz_1e21_V_per_m2": 12.9, "asymmetry": 0.18, "isotope": "17O", "quadrupole_coupling_size_MHz": 8.0, "highest_NQR_line_MHz": 2.38}, "O2": {"Vzz_1e21_V_per_m2": 13.8, "asymmetry": 0.24, "isotope": "17O", "quadrupole_coupling_size_MHz": 8.56, "highest_NQR_line_MHz": 2.54}, "O3": {"Vzz_1e21_V_per_m2": 14.6, "asymmetry": 0.26, "isotope": "17O", "quadrupole_coupling_size_MHz": 9.03, "highest_NQR_line_MHz": 2.67}, "O4": {"Vzz_1e21_V_per_m2": 13.7, "asymmetry": 0.05, "isotope": "17O", "quadrupole_coupling_size_MHz": 8.47, "highest_NQR_line_MHz": 2.54}, "O5": {"Vzz_1e21_V_per_m2": 13.6, "asymmetry": 0.32, "isotope": "17O", "quadrupole_coupling_size_MHz": 8.4, "highest_NQR_line_MHz": 2.47}, "O6": {"Vzz_1e21_V_per_m2": 13.3, "asymmetry": 0.39, "isotope": "17O", "quadrupole_coupling_size_MHz": 8.22, "highest_NQR_line_MHz": 2.4}}}, "structure": {"cell": {"a": 17.426, "b": 6.807, "c": 8.354, "beta": 101.53}, "sites": [["Bi", "8f", 0.1498, 0.1051, 0.0527], ["S", "4e", 0, 0.9295, 0.25], ["S", "8f", 0.189, 0.4088, 0.6937], ["O", "8f", 0.0214, 0.1906, 0.8993], ["O", "8f", 0.0693, 0.0559, 0.2439], ["O", "8f", 0.1425, 0.409, 0.166], ["O", "8f", 0.1517, 0.2544, 0.5847], ["O", "8f", 0.1982, 0.3522, 0.8698], ["O", "8f", 0.2285, 0.056, 0.3261]], "relaxed_in": "r²SCAN", "starting_structure": "a calculated one from the Materials Project"}, "ground_state": {"method": "r²SCAN", "program": "dft", "energy_above_hull_meV_per_atom": 0, "magnetic_order": "none"}, "notes_on_the_results": {"notes": ["By Löwdin's projections, Bi's p orbital along the axis of Vzz holds 0.43 electrons, and the two across it 0.45 each on average. These counts move charge from anions to cations, so they compare only between sites with like neighbours, and to about 0.03 electron. So small an imbalance says little about the gradient.", "The remaining notes are on the crystal's structure and ground state.", "Learned potentials relaxed some other structures of this formula and put them higher, and DFT didn't calculate them, so one may still be lower.", "Without spin–orbit coupling, a wide gap in r²SCAN of an oxide of Bi is typically within about 10% of the measured edge of absorption."]}, "run_times": {"this_property": ["r²SCAN single point with electric field gradients (34 atoms, 100 k-points, 800 eV cutoff): 29 s on 16 vCPUs (AMD EPYC).", "r²SCAN single point (34 atoms, 100 k-points): 23 s on 16 vCPUs (AMD EPYC).", "Together these used 14 vCPU-minutes."]}}